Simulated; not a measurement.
{"formula": "BaAuGe2", "space_group": "Cmcm", "property": "Bader charges", "method": {"name": "r²SCAN, with Bader's analysis of the density", "program": "our DFT code", "known_error": "In our tests on over 100 crystals, our DFT code's and VASP's mean charges of an element differed by 0.01 e in the median, and by about 0.3 e at most, in perchlorates, where our DFT code's match a calculation with all the electrons."}, "notes": ["Sites are numbered by element in the order of the structure's list, and are given only where an element's atoms differ by 0.05 e or more.", "A Bader charge is not an oxidation state: in a salt it's usually smaller, and in an alloy it also counts how the atoms share the space.", "Our own script averages the atoms' charges, and gives any maximum of the density on a bond between two like atoms of a non-metal or metalloid to those atoms.", "Electrons between the atoms, as in an electride, count as an atom's unless the density has a maximum there.", "The values leave out spin–orbit coupling."], "caution": "The crystal's structure or ground state is in some doubt; see the notes after the results.", "structure": {"cell": {"a": 4.824, "b": 18.37, "c": 4.47}, "sites": [["Ba", "4c", 0, 0.107, 0.25], ["Au", "4c", 0, 0.3212, 0.25], ["Ge", "4c", 0, 0.4633, 0.25], ["Ge", "4c", 0, 0.7517, 0.25]], "relaxed_in": "r²SCAN", "starting_structure": "a calculated one from the Alexandria database"}, "values": {"mean_charges_e": {"Ba": 1.29, "Au": -0.88, "Ge": -0.2}, "charges_of_unlike_sites_e": {"Ge1": -0.52, "Ge2": 0.11}, "mean_basin_volumes_Å3": {"Ba": 26.5, "Au": 25.6, "Ge": 23.4}}, "ground_state": {"method": "r²SCAN", "program": "our DFT code", "energy_above_hull_meV_per_atom": 28, "magnetic_order": "none"}, "notes_on_the_results": {"notes": ["The remaining notes are on the crystal's structure and ground state.", "Another structure of this formula, one built by analogy with a form of BaLaSi₂, in space group Cmcm too but with its atoms arranged differently, lies 19 meV per atom below the crystal."]}, "run_times": {"this_property": ["Our DFT code, r²SCAN single point with Bader charges (8 atoms, 448 k-points): 34 s on 4 vCPUs (AMD EPYC)."]}}